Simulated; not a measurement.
{"step": "SiI2CH3* → SiICH3* + I*", "face": "ScSi(010)", "about": "Part of a network of reactions for the thermal atomic layer deposition of ScSi on itself. The slab was cut from the crystal at rev-vdW-DF2's lattice (a = 3.975, b = 9.870, c = 3.658 Å), and is 7.6 Å thick, with its lowest 50% of atoms held and Sc and Si outermost. In rev-vdW-DF2 it had the lowest surface energy of 26 endings of 9 low-index faces that aren't polar, each in its smallest cell, at chemical potentials midway between those of the film's equilibria with its two neighbouring solids. In rev-vdW-DF2's tests of this slab with Cl, CO and an adatom, a finer k-mesh than the energies' moved an energy of adsorption by up to 0.01 eV (0.6%), a wider cell (where the site was the same) by 0.007 eV (0.3%), and more held layers by 0.02 eV (1.1%), where the percentages are of those energies' mean size. Its low work function can bring the program's warning of density in the vacuum, but 7.5 Å more vacuum moved the energies of HN(CH₃)₂, CH₃ and Br by at most 0.001 eV (0.1% of their binding).", "method": "Plane-wave PAW DFT in our DFT code. rev-vdW-DF2 made the structures and vibrations, from starts that learned potentials proposed, and r²SCAN+rVV10, optB88-vdW and RPBE are single points on those structures. optB88-vdW is close kin to rev-vdW-DF2, so their agreement shows little, and RPBE has no dispersion, so it binds large fragments too weakly. A star marks what is adsorbed. Each fragment is alone in its cell on a clean face, where a film that grows is crowded and rough. Energies are electronic, with no zero-point energy unless they say so. The slab is Sc32Si32, with its lowest 32 atoms held, in a cell of 1.16 nm² by 25 Å, with a dipole correction. Its k-mesh is 2×2 shifted for structures and 3×3 for energies, which are extrapolated from a Gaussian smearing of 0.2 eV. Each energy had a search for lower electronic states. rev-vdW-DF2's also tested for a magnet, and the other methods have spin only where it found one. Wavenumbers are with the slab held still, so by the reduced mass the stretch of a bond to one of its atoms is too low, by up to about half where that atom is much the lighter. Reactants and products are each at their lowest found, and apart, from runs that aren't among those timed here. Atoms count as bonded within 1.22 times the sum of their covalent radii plus 0.1 Å, and hollows of different stacking aren't told apart.", "search": "The learned potential PET-MAD began 18 scans and 40 guesses with the bonds half made, and refined the lowest, which it also tried at 24 other places. Another learned potential climbed from 32 copies of the lowest tops. DFT tried 3 of the lowest paths, and a lower one may exist. Moves between sites and conformers are taken to be faster than the step. One calculator jumped between all these structures, which is the likely cause of any warning on its trajectory's energy.", "known_errors": ["Against 15 barriers of small molecules on Ru, Rh, Ir and NiAl, derived from measurements (three are those of functionals that match molecular beams, one of them RPBE), the mean absolute error was 0.41 eV (46% of the mean size) in rev-vdW-DF2, 0.50 (55%) in r²SCAN+rVV10, 0.35 (39%) in optB88-vdW and 0.16 (18%) in RPBE. On average rev-vdW-DF2 put the 7 from the gas 0.56 eV (77%) too low, the 5 splittings on the surface 0.29 eV (31%) too low and the 3 recombinations 0.28 eV (22%) too high. In rev-vdW-DF2, 29 differences between them of over 0.2 eV (0.87 on average) were 58% off, and 86% had the right sign. So rev-vdW-DF2 missed our pass mark (0.2 eV and 25%, with differences under 50% off and 85% right in sign). RPBE met it. Trends between faces are barely tested. No measured case had a halogen, a precursor or a large ligand, or was on Mo or a silicide.", "A random 162 steps were searched again on PET-MAD alone, about three times as hard and from another seed. In rev-vdW-DF2 its top was over 0.1 eV lower (about 14% of a typical barrier) in 24, and that much higher in 11. Only 10 of the lower ones were converged saddles that lead to the products, and those were at most 0.5 eV lower.", "As a test of the program alone, VASP made r²SCAN+rVV10 single points on the same structures for 1099 steps of smaller fragments without spin. Its barriers differed from our DFT code's by a mean 0.004 eV (0.6% of their mean size), and by at most 0.03."], "outcome": "The top is a saddle that was converged on DFT's forces, with a negative curvature along its mode. DFT relaxations from its two sides gave the structures before and after it. Those could stop at 0.05 eV/Å, so either may be a shelf and no true minimum.", "top_above_the_reactants_eV": {"rev-vdW-DF2": 0.05, "r²SCAN+rVV10": 0.06, "optB88-vdW": 0.05, "RPBE": 0.04, "range": "0.02 eV, of values near zero (0.01 eV without RPBE)"}, "reaction_energy_eV": {"rev-vdW-DF2": 0.81, "r²SCAN+rVV10": 0.71, "optB88-vdW": 0.73, "RPBE": 0.63, "range": "0.18 eV, 25% of their mean size (0.10 eV without RPBE)", "signs": "agree"}, "rates": {"about": "By transition-state theory, at kT/h over the highest in free energy of the top and the two sides, with no tunnelling, diffusion or count of equivalent paths. Where two fragments meet, a constant is per site, and is to be multiplied by both coverages. The adsorbate's atoms vibrate harmonically on a rigid slab, with imaginary modes and those under 50 cm⁻¹ raised to that, which understates the entropy of what is loosely bound.", "°C": [200, 300, 400], "backward": "In every method its free energy only falls, so it's at the theory's ceiling of kT/h, about 1e13 per s."}, "in_rev-vdW-DF2": {"apart": {"SiI2CH3*": "Si to 1 Sc; I to 1 Sc; I to 2 Sc", "SiICH3*": "C to 1 Sc; H to 1 Sc (×2); I to 1 Sc", "I*": "I to 2 Sc"}, "along_the_path": {"before": {"eV_against_the_top_on_the_structures_mesh": -0.04, "parting_Si5–I6_Å": 2.7, "bonded": "Si to 1 Sc; I to 1 Sc; I to 2 Sc"}, "top": {"eV_against_the_top_on_the_structures_mesh": 0.0, "parting_Si5–I6_Å": 3.02, "bonded": "Si to 1 Sc; I to 1 Sc; I to 2 Sc"}, "after": {"eV_against_the_top_on_the_structures_mesh": -0.84, "parting_Si5–I6_Å": 4.13, "bonded": "Si to 2 Sc and 1 Si; I to 2 Sc (×2)"}}, "at_the_top": {"bonds_to_the_slab_Å": {"Si5–Sc(s)": [2.7], "I6–Sc(s)": [2.86], "I7–Sc(s)": [3.04, 3.12]}, "own_bonds_Å": {"C1–H2": 1.1, "C1–H3": 1.1, "C1–H4": 1.1, "C1–Si5": 1.91, "Si5–I6": 3.02, "Si5–I7": 2.77}, "bader_charge_e": -1.12, "bader_charges_e": {"C1": -0.7, "H2": 0.01, "H3": 0.01, "H4": 0.02, "Si5": 0.69, "I6": -0.58, "I7": -0.57}, "work_function_eV": {"clean": 2.93, "with_it": 3.63}, "d_band_centre_of_the_bonded_atoms_when_clean_eV": 1.38, "largest_move_of_a_slab_atom_Å": 0.17, "wavenumbers_cm-1": "36i 26 41 50 77 87 98 113 144 159 186 206 617 707 726 1205 1386 1393 2922 2994 3033", "structure_Å": "C1 0.00 0.00 4.18; H2 0.91 -0.59 4.39; H3 0.24 1.06 4.34; H4 -0.78 -0.30 4.89; Si5 -0.44 -0.25 2.34; I6 -1.63 -2.94 3.01; I7 -2.88 1.03 2.60; Sc(s) 1.00 -0.20 0.06; Sc(s) -1.40 -2.84 0.16; Sc(s) -1.88 2.44 0.10; Sc(s) -4.30 -0.15 0.09"}}, "notes": ["Past the top further bonds part, to give SiCH3* + 2 I*, so the path doesn't end at the equation's products, and any backward rate follows only from detailed balance. ", "In rev-vdW-DF2, r²SCAN+rVV10, optB88-vdW, RPBE the top lies below the reactants or the products, so the barrier is only the rise to the higher of those."], "run_times": ["a search for a fragment's poses with the learned potential PET-MAD (71 atoms): 426 s on 16 vCPUs (AMD EPYC).", "a search for a step's saddles with the learned potential PET-MAD (71 atoms): 1,219 s on 16 vCPUs (Intel Xeon).", "rev-vdW-DF2 search for a saddle and its ends in our DFT code, with the learned potential PET-MAD choosing the steps (71 atoms): 887 s on 16 vCPUs (Intel Xeon).", "rev-vdW-DF2 relaxation of a slab in our DFT code (64 atoms): 66 s on 16 vCPUs (Intel Xeon).", "rev-vdW-DF2 single point on a slab in our DFT code, with a search for lower electronic states, 3 runs (64 to 71 atoms): 26 to 724 s each on 16 vCPUs (AMD EPYC, Intel Xeon).", "r²SCAN+rVV10 single point on a slab in our DFT code, with a search for lower electronic states, 2 runs (64 to 71 atoms): 99 to 138 s each on 16 vCPUs (AMD EPYC, Intel Xeon).", "optB88-vdW single point on a slab in our DFT code, with a search for lower electronic states, 2 runs (64 to 71 atoms): 34 to 43 s each on 16 vCPUs (AMD EPYC).", "RPBE single point on a slab in our DFT code, with a search for lower electronic states, 2 runs (64 to 71 atoms): 48 to 70 s each on 16 vCPUs (Intel Xeon).", "searches for saddles and their ends with a learned potential, and not DFT (71 atoms): 21 s on one shared H100.", "rev-vdW-DF2 force constants of an adsorbate by finite differences in our DFT code, 2 runs (71 atoms): 575 to 648 s each on 16 vCPUs (Intel Xeon)."]}